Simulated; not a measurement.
{"formula": "Ti2VO5(OH)", "space_group": "P2_1/c", "property": "electric field gradients and quadrupole couplings", "method": {"name": "r²SCAN+U (U = 1.4 eV on Ti and 1 eV on V)", "program": "dft", "known_error": "In our tests on 74 crystals, none a known magnet or with a U, 83 quadrupole couplings lay typically 10% from the measured ones, but small ones can be far off, and in four salts with nearly degenerate d orbitals Fe's Mössbauer splittings were mostly 1.6 to 3 times too large."}, "notes": ["The gradients are for atoms at rest. Vzz is the tensor's principal value of largest size. A coupling is the size of eQVzz/h, for the isotope's tabulated quadrupole moment Q (Stone, IAEA, INDC(NDS)-0833, 2021). A site's number counts its element's sites in the structure's order.", "The gradients are those of the magnetic state, whose order, uneven filling of the orbitals or slight distortion can give a site a gradient or an asymmetry that the structure's symmetry forbids. Where it makes a site's atoms differ, the largest is given. An NQR line leaves out the hyperfine field of that order, which would split it.", "Our tests had no ²H. Where water or a CH₃, NH₃ or NH₄ group turns, a measured coupling is an average, and can be far smaller.", "The remaining notes are on the crystal's structure and ground state.", "In our tests on oxides, the gap in r²SCAN with a U missed measured ones by 0.5 eV on average, and was about as often too wide as too narrow.", "r²SCAN+U can choose the wrong magnetic order, or give one to a crystal that really has none."], "caution": "Some of these results are doubtful; see the notes after them.", "structure": {"cell": {"a": 8.542, "b": 4.557, "c": 10.029, "beta": 92.74}, "sites": [["Ti", "4e", 0.0934, 0.0014, 0.3768], ["Ti", "4e", 0.2265, 0.0219, 0.1177], ["V", "4e", 0.4094, 0.5109, 0.3502], ["O", "4e", 0.074, 0.2213, 0.2043], ["O", "4e", 0.0886, 0.7126, 0.0408], ["O", "4e", 0.2421, 0.215, 0.9482], ["O", "4e", 0.2449, 0.7033, 0.7838], ["O", "4e", 0.4106, 0.2564, 0.1956], ["O", "4e", 0.4146, 0.7156, 0.5426], ["H", "4e", 0.4046, 0.5748, 0.0598]], "relaxed_in": "r²SCAN+U (U = 1.4 eV on Ti and 1 eV on V)", "starting_structure": "a calculated one from the Materials Project"}, "values": {"sites": {"Ti1": {"Vzz_1e21_V_per_m2": -2.59, "asymmetry": 0.31, "isotope": "49Ti", "quadrupole_coupling_size_MHz": 15.5, "highest_NQR_line_MHz": 3.29}, "Ti2": {"Vzz_1e21_V_per_m2": -3.66, "asymmetry": 0.06, "isotope": "49Ti", "quadrupole_coupling_size_MHz": 21.9, "highest_NQR_line_MHz": 4.69}, "V": {"Vzz_1e21_V_per_m2": -8.85, "asymmetry": 0.24, "Vzz_axis": "at 88° to its shortest bond (to O)", "isotope": "51V", "quadrupole_coupling_size_MHz": 11.1, "highest_NQR_line_MHz": 2.37}, "O1": {"Vzz_1e21_V_per_m2": 2.67, "asymmetry": 0.77, "isotope": "17O", "quadrupole_coupling_size_MHz": 1.65, "highest_NQR_line_MHz": 0.455}, "O2": {"Vzz_1e21_V_per_m2": -3.01, "asymmetry": 0.8, "isotope": "17O", "quadrupole_coupling_size_MHz": 1.86, "highest_NQR_line_MHz": 0.51}, "O3": {"Vzz_1e21_V_per_m2": -2.87, "asymmetry": 0.88, "isotope": "17O", "quadrupole_coupling_size_MHz": 1.78, "highest_NQR_line_MHz": 0.479}, "O4": {"Vzz_1e21_V_per_m2": -3.15, "asymmetry": 0.67, "isotope": "17O", "quadrupole_coupling_size_MHz": 1.95, "highest_NQR_line_MHz": 0.545}, "O5": {"Vzz_1e21_V_per_m2": -1.83, "asymmetry": 0.85, "isotope": "17O", "quadrupole_coupling_size_MHz": 1.14, "highest_NQR_line_MHz": 0.307}, "O6": {"Vzz_1e21_V_per_m2": 10.3, "asymmetry": 0.18, "isotope": "17O", "quadrupole_coupling_size_MHz": 6.35, "highest_NQR_line_MHz": 1.89}, "H": {"Vzz_1e21_V_per_m2": 3.74, "asymmetry": 0.02, "isotope": "2H", "quadrupole_coupling_size_MHz": 0.258, "highest_NQR_line_MHz": 0.195}}}, "ground_state": {"method": "r²SCAN+U", "program": "dft", "energy_above_hull_meV_per_atom": 12, "magnetic_order": "ferromagnetic", "kind_of_order_is_decided_in_this_method": false}, "notes_on_the_results": {"notes": ["By Löwdin's projections, V's d orbitals hold 3.22 electrons, and dxy + dx²−y² − (dxz + dyz)/2 − dz² is −0.61, with z along the axis of Vzz. These counts move charge from anions to cations, so they compare only between sites with like neighbours, and to about 0.03 electron. A positive imbalance makes Vzz more positive, but uneven p orbitals, which aren't counted, often outweigh it.", "Where the asymmetry is near 1, Vzz's sign and axis say little.", "The remaining notes are on the crystal's structure and ground state.", "The magnetic order is undecided, since the lowest states are too close to rank with confidence.", "The electrons with a U may settle in several states, and this is the lowest that a search found in this cell."]}, "run_times": {"this_property": ["r²SCAN+U single point with electric field gradients (40 atoms, 120 k-points, spin-polarised): 86 s on 16 vCPUs (AMD EPYC).", "r²SCAN+U single point (40 atoms, 120 k-points, spin-polarised): 92 s on 16 vCPUs (AMD EPYC).", "Together these used 47 vCPU-minutes."]}}